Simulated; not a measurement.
{"formula": "SmCuPb", "space_group": "P6_3mc", "property": "optical response and colour of a metal", "method": {"name": "r²SCAN", "program": "our DFT code", "known_error": "In our tests on 21 metals, its reflectance near 633 nm missed the measured one by 4 percentage points in the median, but by 19 to 28 in copper, TiN and AuAl₂, and in an earlier test by 38 in VN."}, "notes": ["The spectrum is that of independent particles, without local fields or spin–orbit coupling. The free electrons' damping isn't calculated, but taken as 0.1 eV. The transitions between bands are smeared by 0.1 eV, and their lifetimes, which would smooth peaks and dips, are left out.", "A reflectance is a flat surface's at normal incidence, and the colour is that of its mirror reflection in daylight. They and ε are means over polarisations. The film is free-standing and has that mean ε, and the sunlight is AM1.5G. The sphere is far smaller than the wavelength, and a value for a range is a mean over photon energy.", "r²SCAN puts the filled d bands of Cu too high, so any transitions from them begin too low, in a true metal by some tenths of an eV. The 4f electrons of Sm are held in the core, so every transition from or to them is missing.", "The lowest plasmon is taken as the first energy at which ε₁ rises through zero with an ε₂ under 2, or under 5 if that zero is sharp. The strongest peak of energy loss can lie far higher. Over 8 eV ε₁ often grazes zero, so the plasmon can be many eV wide, and another zero could have counted. Its energy hasn't been tested against measurement.", "The remaining notes are on the crystal's structure and ground state.", "A real form can lie above another if it is made at high pressure or temperature. DFT can also misrank two forms, as r²SCAN puts rutile above anatase, and hcp Co above bcc.", "Sm is calculated as trivalent, with its 4f electrons held in the core, so their moment and levels are left out. Its PAW file is pslibrary's, regenerated with an added f projector that was set by agreement with VASP.", "The ground state's values with spin–orbit coupling are our DFT code's without it, plus the changes that VASP finds in r²SCAN, since our DFT code can't add it with our PAW files that hold 4f electrons in the core."], "structure": {"cell": {"a": 4.624, "c": 7.539}, "sites": [["Sm", "2a", 0, 0, 0], ["Cu", "2b", "1/3", "2/3", 0.1762], ["Pb", "2b", "1/3", "2/3", 0.7695]], "relaxed_in": "r²SCAN", "starting_structure": "a calculated one from the Materials Project"}, "values": {"unscreened_plasma_energy_of_free_electrons_eV": 1.83, "least_unscreened_plasma_energy_over_polarisations_eV": 1.24, "polarisation_of_plasmon_and_onset": "across c", "lowest_plasmon_eV": 13.35, "interband_onset_eV": null, "reflectance_percent": {"450 nm": 48, "550 nm": 55, "633 nm": 59, "650 nm": 60}, "permittivity_at_633_nm": {"ε1": 1.8, "ε2": 34}, "interband_ε2": {"0.5 eV": 1.3, "0.75 eV": 8.0, "1 eV": 24, "1.25 eV": 20, "1.5 eV": 19, "2 eV": 31, "3 eV": 13, "5 eV": 9.1}, "colour_CIELAB": {"L*": 79, "a*": 0, "b*": 8, "C*": 8}, "sunlight_absorbed_by_an_opaque_piece_percent": 48, "daylight_through_a_10_nm_film_percent": 20, "width_of_hyperbolic_range_eV": 0.0, "absorption_of_a_small_sphere_in_water_um2_per_um3": {"400 to 700 nm": 13, "700 to 1350 nm": 2.8}, "mean_interband_ε2_from_800_to_2500_nm": 16}, "ground_state": {"method": "r²SCAN", "program": "our DFT code", "energy_above_hull_meV_per_atom": 26, "magnetic_order_without_4f_moments": "none"}, "notes_on_the_results": {"notes": ["The free electrons' plasma energy is 1.83 eV (2.1 across c and 1.2 along c). The plasmon is given for light polarised across c, where the crystal conducts best. That polarisation's ε₁ first rises through zero at 0.41 eV, but with an ε₂ of 8.9 that is too damped to count as a plasmon. The lowest zero that is sharp, or has little loss, is the plasmon at 13.35 eV.", "Up to 8 eV, the mean ε₂ of the transitions between bands has local peaks of 40 at 1.8 eV and 16 at 4.0 eV. For light polarised across c, the ε₂ of the transitions between bands is already over 1 at 0.3 eV, the lowest energy that is looked at, so no onset is given. A clear window, in which it stays under 1 just above the plasmon, is looked for only where the plasmon lies under 5 eV.", "At 633 nm, by axis, ε is 2.4 + 24i across c and 0.75 + 53i along c. Depending on the polarisation, it reflects 55% across c and 68% along c, a contrast of 13 points.", "The absorption of a small sphere of it in water has no strong, clear peak between 0.5 and 5 eV, but rises to 62 μm² per μm³ by 5 eV. The sphere's plasmon needs ε₁ near −3.5 and a small ε₂.", "From 1.97 eV to 3.12 eV, ε₁ is negative for one polarisation and positive for another, and that is the widest of several such stretches. But to count as hyperbolic it has to be larger in size than ε₂ in both, and no such range is 0.05 eV wide. Within that stretch it comes nearest at 2.82 eV, where ε is 4.5 + 14i across c and −3.5 + 11i along c.", "The remaining notes are on the crystal's structure and ground state.", "The crystal lies 26 meV per atom above another structure of this formula, one from OQMD in space group F-43m."]}, "run_times": {"this_property": ["Our DFT code, r²SCAN single point with independent-particle optics (6 atoms, 600 k-points, 50 empty bands): 9.9 min on 4 vCPUs (AMD EPYC)."]}}